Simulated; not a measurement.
{"molecule": "AlMe(AsH3)", "what": "The cross section and rate for the ionisation of (arsine)(methyl)aluminium by electrons, with its polarisability, in the gas", "formula": "CH6AlAs", "ligands": {"Me": "methyl", "AsH3": "arsine"}, "about": "Each species is calculated as one molecule in vacuum, in its lowest form found. Molecules are chosen to fill series, and some have never been made.", "series": ["The ions of MMe(AsH3), in the gas", "The ions of Al(AsH3)X, in the gas", "The ions of AlMeL (L neutral), in the gas", "The ions of AlMeₙ(AsH3), in the gas"], "method": {"structure": "The lowest form found of the neutral, a singlet, from starts that the learned potential OrbMol-v2 proposed. It was relaxed in ωB97X-D3(BJ), in PySCF.", "cross_section": "The binary-encounter-Bethe (BEB) model of Kim and Rudd (Phys. Rev. A 50, 3954), a formula with no fitted constant, on the binding and kinetic energies of Hartree–Fock orbitals from PySCF 2.15.1. Those are in def2-TZVP. The level with the largest share (96%) of the orbital that ωB97X-D3(BJ)'s ion lacks is moved to ωB97M-V's vertical ionisation energy, as is any that lies above that, and the others keep Hartree–Fock's energies, which are often too deep. The rates depend strongly on those levels, so they're rougher than the peak. It's the total over all the ions that a collision gives, but leaves out excitation followed by autoionisation. Orbitals of like energies are listed together. Atoms beyond Ne have that basis uncontracted, and SBKJC core potentials, after Huo and Kim (Chem. Phys. Lett. 319, 576). Ionisation from those cores is left out.", "on_G₀W₀'s_levels": "The same sum, on ωB97X-D3(BJ)'s orbitals in that basis, with their binding energies from PySCF's G₀W₀ (density-fitted, by analytic continuation), and with no level moved. Each estimates a band of the photoelectron spectrum, without spin–orbit coupling, though beyond about 20 eV a real band often breaks up into satellites. Levels that DFT puts deeper than 40 eV only keep DFT's energies, and are marked so. A level's make-up is Löwdin's, in the free atoms' orbitals.", "dipole_and_polarisability": "ωB97M-V without its VV10 term, in PySCF, with all electrons in x2c-TZVPPall and diffuse functions. The polarisability is the electronic part alone, from the dipole in small static fields."}, "checks_against_measurements": ["On 13 measured peak cross sections of main-group molecules (etchants, CO2 and halides of Si, Ga, Ge and Sn), BEB on Hartree–Fock's levels is off by a mean of 1.54 Å² (20.6%), and it misses the limits that were set beforehand (20% in values, 50% in their differences, and 85% of those with the right sign). Its mean signed error is -9.8%, and its largest is 3.71 Å². Its differences between related molecules are 38% off, and 10 of the 11 that are clearly not zero have the right sign. On those 13, BEB on G₀W₀'s levels is off by 22.7%, and misses the limits too. On 7 more (alcohols, oxides of nitrogen and C2H2), which are too few to judge, the two are off by 12.5% and 20.6%, or 16.1% and 19.5% with a rough value for SiMe4.", "The rates, and the cross sections away from the peak, aren't checked.", "On 240 measured photoelectron bands up to 20 eV, of 50 small closed-shell molecules with no metal (matched in order), G₀W₀ is off by a mean of 0.24 eV (1.6%) and at most 1.0 eV, which passes the limit of 3% that was set beforehand. On 58 measured first bands of closed shells, many with heavy atoms, G₀W₀ is off by a mean of 0.15 eV (1.3%) and at most 0.5 eV, which passes the limit of 3% that was set beforehand. Radicals' aren't checked.", "On 16 measured polarisabilities (of hydrides, halides, three metallocenes and OsO4), ωB97M-V is off by a mean of 0.31 Å³ (3.6%), which passes the limit of 6% that was set beforehand, as do its trends. It had no case like this one, so this counts as unchecked."], "vertical_ionisation_energy_eV": {"ωB97M-V": 7.22, "PBE0-D3(BJ)": 7.06, "r²SCAN-D4": 6.95, "B2GP-PLYP-D3(BJ)": 7.11, "CCSD(T)": 7.28}, "Hartree–Fock_orbitals_[binding_eV,kinetic_eV,electrons]": [[7.1, 12.1, 2, "moved to the ionisation energy"], [10.6, 17.3, 2], [13.0, 15.4, 2], [14.0, 17.9, 4], [14.5, 21.4, 4], [23.5, 10.5, 2], [24.7, 30.9, 2], [304.1, 435.9, 2]], "BEB_cross_section_Å²": {"8 eV": 0.387, "10 eV": 1.35, "12 eV": 2.35, "15 eV": 4.04, "20 eV": 7.15, "30 eV": 10.6, "50 eV": 12.5, "70 eV": 12.3, "100 eV": 11.3, "200 eV": 8.2, "500 eV": 4.51, "1000 eV": 2.66}, "its_peak": {"eV": 55, "Å²": 12.6}, "BEB_rate_coefficient_for_Maxwellian_electrons_m³_per_s": {"kT = 2 eV": {"value": 1.4e-15, "with_the_methods'_highest_and_lowest_ionisation_energies": [1.4e-15, 1.7e-15]}, "kT = 3 eV": {"value": 7e-15, "with_the_methods'_highest_and_lowest_ionisation_energies": [6.9e-15, 8e-15]}, "kT = 5 eV": {"value": 3.1e-14, "with_the_methods'_highest_and_lowest_ionisation_energies": [3e-14, 3.3e-14]}, "kT = 10 eV": {"value": 1.2e-13, "with_the_methods'_highest_and_lowest_ionisation_energies": [1.2e-13, 1.2e-13]}}, "on_G₀W₀'s_levels": {"G₀W₀_levels_[binding_eV,kinetic_eV,electrons,make-up]": [[7.4, 14.0, 2, "45% Al 3s, 30% Al 3p"], [10.3, 17.8, 2, "46% As 4p, 22% C 2p"], [12.3, 14.3, 2, "38% C 2p, 33% Al 3s"], [13.3, 21.6, 4, "45% H 1s, 34% C 2p"], [13.8, 18.0, 4, "45% H 1s, 29% As 4p"], [21.2, 23.9, 2, "38% H 1s, 31% C 2s"], [21.4, 18.3, 2, "36% As 4s, 36% H 1s"], [278.2, 435.5, 2, "99% C 1s", "DFT's"]], "BEB_cross_section_Å²": {"8 eV": 0.284, "10 eV": 1.16, "12 eV": 2.17, "15 eV": 4.18, "20 eV": 7.47, "30 eV": 11.2, "50 eV": 13.2, "70 eV": 13.0, "100 eV": 11.9, "200 eV": 8.63, "500 eV": 4.73, "1000 eV": 2.79}, "its_peak": {"eV": 55, "Å²": 13.3}, "BEB_rate_coefficient_for_Maxwellian_electrons_m³_per_s": {"kT = 2 eV": 1.3e-15, "kT = 3 eV": 6.8e-15, "kT = 5 eV": 3.1e-14, "kT = 10 eV": 1.2e-13}, "agreement": "Its first level, at 7.35 eV, is 2% above ωB97M-V's vertical ionisation energy. Its peak is 6% above that on Hartree–Fock's levels, and its rate at kT = 3 eV is 4% below theirs."}, "in_ωB97M-V": {"dipole_moment_D": 1.77, "mean_polarisability_Å³": 14.9}, "atoms_in_ωB97X-D3(BJ)_Å": "Al 0.000 0.000 0.000; C 1.565 0.566 1.134; H 1.630 0.017 2.083; H 2.498 0.372 0.590; H 1.560 1.636 1.381; As -1.394 1.150 2.558; H -1.032 2.600 2.785; H -0.820 0.677 3.874; H -2.809 1.287 3.072", "run_times": ["ωB97X-D3(BJ) relaxations of a neutral species, with its vibrations, and its single points in four functionals and with spin–orbit coupling, and its ions at that structure, its Hartree–Fock orbitals and its dipole in small fields, in PySCF (9 atoms): 432 s on 4 vCPUs (Intel Xeon).", "ωB97X-D3(BJ) single points of a neutral and its cation, with the neutral's Hartree–Fock orbitals and G0W0 levels, in PySCF (9 atoms): 41 s on 4 vCPUs (Intel Xeon)."]}